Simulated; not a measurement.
{"formula": "Ta2Pd5Pt5", "space_group": "C2/m", "property": "electric field gradients and quadrupole couplings", "method": {"name": "r²SCAN", "program": "our DFT code", "known_error": "These runs use's own PAW data, which differ from the ground state's."}, "notes": ["The gradients are for atoms at rest. Vzz is the tensor's principal value of largest size. A coupling is the size of eQVzz/h, for the isotope's tabulated quadrupole moment Q (Stone, IAEA, INDC(NDS)-0833, 2021). A site's number counts its element's sites in the structure's order.", "Spin–orbit coupling is left out, which can move the gradients at and beside Ta and Pt. In our tests it moved some heavy elements' by next to nothing, and Bi's in Bi₂Se₃ by over half."], "caution": "Some of these results are doubtful; see the notes after them.", "values": {"sites": {"Ta": {"Vzz_1e21_V_per_m2": 6.88, "asymmetry": 0.14, "isotope": "181Ta", "quadrupole_coupling_size_MHz": 527, "highest_NQR_line_MHz": 113}, "Pd1": {"Vzz_1e21_V_per_m2": 7.24, "asymmetry": 0.01, "isotope": "105Pd", "quadrupole_coupling_size_MHz": 116, "highest_NQR_line_MHz": 34.7}, "Pd2": {"Vzz_1e21_V_per_m2": -4.69, "asymmetry": 0.83, "isotope": "105Pd", "quadrupole_coupling_size_MHz": 74.9, "highest_NQR_line_MHz": 20.4}, "Pd3": {"Vzz_1e21_V_per_m2": -5.81, "asymmetry": 0.03, "isotope": "105Pd", "quadrupole_coupling_size_MHz": 92.7, "highest_NQR_line_MHz": 27.8}, "Pt1": {"Vzz_1e21_V_per_m2": -16.2, "asymmetry": 0.13, "Vzz_axis": "along a"}, "Pt2": {"Vzz_1e21_V_per_m2": -3.26, "asymmetry": 0.87, "Vzz_axis": "at 38° to its shortest bond (to Pt)"}, "Pt3": {"Vzz_1e21_V_per_m2": -10.9, "asymmetry": 0.08, "Vzz_axis": "at 39° to its shortest bond (to Pt)"}}}, "structure": {"cell": {"a": 11.776, "b": 3.918, "c": 8.852, "beta": 115.78}, "sites": [["Ta", "4i", 0.0855, 0, 0.7548], ["Pd", "2a", 0, 0, 0], ["Pd", "4i", 0.1648, 0, 0.5017], ["Pd", "4i", 0.2553, 0, 0.254], ["Pt", "2d", 0, 0.5, 0.5], ["Pt", "4i", 0.3327, 0, 0.9979], ["Pt", "4i", 0.4247, 0, 0.7493]], "relaxed_in": "r²SCAN", "starting_structure": "a calculated one from the Alexandria database"}, "ground_state": {"method": "r²SCAN", "program": "our DFT code", "energy_above_hull_meV_per_atom": 0, "magnetic_order": "none"}, "notes_on_the_results": {"notes": ["By Löwdin's projections in our DFT code, Pt1's d orbitals hold 8.96 electrons, and dxy + dx²−y² − (dxz + dyz)/2 − dz² is −0.08, with z along the axis of Vzz; Pt2's d orbitals hold 8.94 electrons, and dxy + dx²−y² − (dxz + dyz)/2 − dz² is 0.00, with z along the axis of Vzz; Pt3's d orbitals hold 8.97 electrons, and dxy + dx²−y² − (dxz + dyz)/2 − dz² is −0.04, with z along the axis of Vzz. These counts move charge from anions to cations, so they compare only between sites with like neighbours, and to about 0.03 electron. A positive imbalance makes Vzz more positive, but uneven p orbitals, which aren't counted, often outweigh it.", "The gradient at Pd1, Pd2, Pd3, Pt1, Pt2 and Pt3 is what is left of large parts that cancel. In our repeats of gradients over 0.3 × 10²¹ V/m² that passed our other checks, our DFT code's and VASP's sizes differed by over a quarter at 3 of 36 sites of Pd.", "At Ta, Pd1, Pd2 and Pd3, a coarser mesh of k-points may change the gradient by up to a quarter, or by 0.04 × 10²¹ V/m² where it is small.", "We haven't compared a gradient at Pt1, Pt2 and Pt3 with measurement, so the known error doesn't cover it.", "Where the asymmetry is near 1, Vzz's sign and axis say little."]}, "run_times": {"this_property": ["Our DFT code, r²SCAN single point with electric field gradients (12 atoms, 1,152 k-points): 33 s on 16 vCPUs (Intel Xeon).", "Our DFT code, r²SCAN single point with electric field gradients on a coarser k-mesh as a check (12 atoms, 525 k-points): 2.6 min on 4 vCPUs (Intel Xeon).", "Our DFT code, r²SCAN single point (12 atoms, 525 k-points): 26 s on 16 vCPUs (AMD EPYC).", "Together these used 26 vCPU-minutes."]}}